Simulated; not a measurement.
{"formula": "ThRh3", "space_group": "Pm-3m", "property": "relaxed structure and ground state", "method": {"name": "optB88-vdW", "program": "VASP 6.6.1", "in_general": "The crystal is relaxed with density functional theory in VASP, a plane-wave PAW code, using optB88-vdW, a nonlocal van der Waals functional, with spin. DFT starts from a learned potential's guess (PET-MAD or PET-OMat) where that lies near the starting structure, and from the starting structure too where the guess goes far. A few collinear magnetic orders are tried wherever a moment survives, and the relaxation keeps the starting symmetry unless such an order lowers it. All this is at 0 K, for perfectly ordered crystals, without zero-point energy, spin–orbit coupling or a Hubbard U. VASP gives the energies, forces and stresses, and our own optimiser moves the atoms and the cell, with the stress corrected for the finite cutoff."}, "notes": ["Thorium has no stable isotope, so this crystal is radioactive."], "structure": {"cell": {"a": 4.135}, "sites": [["Th", "1a", 0, 0, 0], ["Rh", "3c", 0, 0.5, 0.5]], "relaxed_in": "optB88-vdW", "starting_structure": "a measured one from the Crystallography Open Database", "before_relaxation": {"space_group": "Pm-3m", "cell": {"a": 4.146}, "sites": [["Th", "1a", 0, 0, 0], ["Rh", "3c", 0, 0.5, 0.5]]}}, "values": {"volume_Å3_per_atom": 17.67, "density_g_per_cm3": 12.71, "formation_energy_eV_per_atom": -0.731, "band_gap_eV": 0.0, "magnetic_order": "none"}, "measured": ["Measured at an unlisted temperature: a = 4.146 Å (Murabayashi and Kleykamp, Journal of the Less-Common Metals 39, 235, 1975; COD 1522560). The relaxed volume is 0.8% smaller."], "notes_on_the_results": {"notes": ["Relaxed ThRh₃: space group Pm-3m, 4 atoms in the primitive cell, 17.67 Å³ per atom, 12.71 g/cm³", "Neighbours: Th has 12 Rh at 2.92 Å [cuboctahedron]. Rh has 4 Th at 2.92 Å and 8 Rh at 2.92 Å [cuboctahedron].", "Formation energy: −0.731 eV per atom, from fcc Th (space group Fm-3m) and fcc Rh (space group Fm-3m).", "Magnetism: no moments. No lower state came from starting with parallel or opposed spins.", "Band gap (optB88-vdW): none, so it is a metal. The density of states at the Fermi level, averaged over about 0.1 eV, is 0.88 per eV per atom."]}, "run_times": {"this_calculation": ["VASP, optB88-vdW single point, 8 runs (light settings): from 22 s (4 atoms, 5×5×5 k-mesh, spin-polarised) to 1.9 min (8 atoms, 6×6×6 k-mesh, spin-polarised) on 16 vCPUs, summing to 7.7 min.", "The learned potential PET-OMat, finite-difference Hessian to precondition DFT's relaxation, 2 runs (4 atoms): 9 s each on 4 vCPUs (AMD EPYC).", "VASP, optB88-vdW relaxation, 2 runs (4 atoms, 3 steps): 63 s (7×7×7 k-mesh) and 2.1 min (1,458 k-points) on 16 vCPUs (Intel Xeon).", "VASP, optB88-vdW single point with band energies (4 atoms, 686 k-points, bands at 78 k-points): 46 s on 16 vCPUs (Intel Xeon).", "Together these used 3.1 vCPU-hours."]}}